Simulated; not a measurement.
{"formula": "RbTlIn2Br4", "space_group": "P2/m", "property": "refractive index and optical absorption", "method": {"name": "r²SCAN+rVV10 by independent particles, moved to HSE06's gap, without excitons, local fields, phonons or spin–orbit coupling", "program": "dft", "known_error": "In our tests on 54 crystals with direct gaps over 1.2 eV, it missed the refractive index measured below the gap by 3% on average, while Abbe numbers were about a quarter too high, and absorption near the edge was often only half the measured."}, "notes": ["If p, d or f levels of Tl form a band edge, spin–orbit coupling mixes them, which can shrink the spread between polarisations.", "The onsets share the error of HSE06's gap. In our tests on ten halides of Tl or Pb, HSE06 without spin–orbit coupling missed the measured gap by 0.3 eV on average, either way.", "In our tests on five halides of Tl or Pb, HSE06's gap with the coupling was 0.4 to 1.0 eV narrower than the measured one.", "Coordinates of k are in the reciprocal axes of the conventional cell.", "The remaining notes are on the crystal's structure and ground state.", "Without spin–orbit coupling, the gap in r²SCAN+rVV10 of a halide of Tl or Pb is typically about 10% too narrow.", "With spin–orbit coupling a gap in r²SCAN+rVV10 is usually too narrow, so it needn't be nearer the real one than the gap without."], "caution": "Some of these results are doubtful; see the notes after them.", "structure": {"cell": {"a": 8.121, "b": 4.706, "c": 8.143, "beta": 109.53}, "sites": [["Rb", "1a", 0, 0, 0], ["Tl", "1f", 0, 0.5, 0.5], ["In", "1e", 0.5, 0.5, 0], ["In", "1g", 0.5, 0, 0.5], ["Br", "2m", 0.2538, 0, 0.7492], ["Br", "2n", 0.2561, 0.5, 0.2543]], "relaxed_in": "r²SCAN+rVV10", "starting_structure": "a calculated one from the Alexandria database"}, "values": {"refractive_index_at_long_wavelengths": 2.13, "electronic_permittivity": 4.52, "refractive_index_at_589_nm": 2.28, "birefringence_at_long_wavelengths": 0.004, "birefringence_at_589_nm": 0.006, "abbe_number": null, "onset_of_direct_absorption_at_1_per_μm_eV": 2.57, "onset_above_band_gap_eV": 0.08, "onset_of_direct_absorption_at_10_per_μm_eV": 3.4, "direct_absorption_at_589_nm_per_μm": 0, "efficiency_of_an_ideal_solar_cell_0.5_μm_thick_by_direct_absorption_percent": 10.4}, "ground_state": {"method": "r²SCAN+rVV10", "program": "dft", "energy_above_hull_meV_per_atom": 62, "magnetic_order": "none"}, "notes_on_the_results": {"notes": ["Every transition is moved up by 0.42 eV, which makes the least direct gap 2.51 eV, as in HSE06. That is also its band gap, to within 0.02 eV.", "The transition across r²SCAN+rVV10's least direct gap, at the zone-boundary point k = (0.5, 0.5, −0.5), is allowed: its Kane energy 2|p|²/m is 1.51 eV, as a mean over polarisations.", "Some polarisation reaches 1 per μm at 2.54 eV, and at 2.88 eV all of them do, a spread of 0.34 eV. The first polarisation lies along b and the last at 35° from c, 90° apart.", "Up to 10 eV, the mean ε₂, smoothed by 0.1 eV, has peaks of 3.7 at 3.9 eV, 11 at 5.5 eV and 5.3 at 7.3 eV.", "The mean index rises by 0.1809 from 656 to 486 nm, for an Abbe number of 7.1, which doesn't count, since the crystal absorbs at or near those wavelengths.", "Sunlight (AM1.5G) offers 6.2 mA/cm² above the band gap of 2.50 eV, of which a film 500 nm thick on a mirror, with no reflection at its front, absorbs 5.1. With only the radiative loss of a perfect absorber with that gap, a film's efficiency would be 10.4%.", "Spin–orbit coupling, which is left out, narrows the least direct gap by 0.17 eV, and may move the onsets by as much."]}, "run_times": {"this_property": ["HSE06 single point with band energies (8 atoms, 45 k-points, bands at 7 k-points): 16 s on 16 vCPUs (Intel Xeon).", "r²SCAN+rVV10 single point with independent-particle optics (8 atoms, 54 k-points, 88 bands, k·p interpolation between the k-points): 92 s on 4 vCPUs (Intel Xeon).", "r²SCAN+rVV10 single point with independent-particle optics (8 atoms, 54 k-points, 1 k-point for the optics, 18 empty bands): 43 s on 4 vCPUs (Intel Xeon).", "Together these used 13 vCPU-minutes."]}}